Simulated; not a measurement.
{"formula": "NaMnAlF6", "space_group": "P-31c", "property": "electric field gradients and quadrupole couplings", "method": {"name": "r²SCAN+U (U = 1.7 eV on Mn)", "program": "dft", "known_error": "In our tests on 74 crystals, none a known magnet or with a U, 83 quadrupole couplings lay typically 10% from the measured ones, but small ones can be far off, and in four salts with nearly degenerate d orbitals Fe's Mössbauer splittings were mostly 1.6 to 3 times too large."}, "notes": ["The gradients are for atoms at rest. Vzz is the tensor's principal value of largest size. A coupling is the size of eQVzz/h, for the isotope's tabulated quadrupole moment Q (Stone, IAEA, INDC(NDS)-0833, 2021).", "The gradients are those of the magnetic state, whose order, uneven filling of the orbitals or slight distortion can give a site a gradient or an asymmetry that the structure's symmetry forbids. Where it makes a site's atoms differ, the largest is given. An NQR line leaves out the hyperfine field of that order, which would split it.", "The remaining notes are on the crystal's structure and ground state.", "In our tests on five chlorides and bromides, the gap in r²SCAN with a U was up to 1.5 eV too narrow. We have tested no fluoride, whose gap may be several eV too narrow.", "r²SCAN+U can choose the wrong magnetic order, or give one to a crystal that really has none."], "caution": "The crystal's structure or ground state is in some doubt; see the notes after the results.", "values": {"sites": {"Na": {"Vzz_1e21_V_per_m2": 0.71, "asymmetry": 0.0, "isotope": "23Na", "quadrupole_coupling_size_MHz": 1.77, "highest_NQR_line_MHz": 0.887}, "Mn": {"Vzz_1e21_V_per_m2": 1.28, "asymmetry": 0.0, "isotope": "55Mn", "quadrupole_coupling_size_MHz": 10.2, "highest_NQR_line_MHz": 3.05}, "Al": {"Vzz_1e21_V_per_m2": 0.025, "asymmetry": 0.0, "Vzz_axis": "along c", "isotope": "27Al", "quadrupole_coupling_size_MHz": 0.089, "highest_NQR_line_MHz": 0.027}, "F": {"Vzz_1e21_V_per_m2": 8.5, "asymmetry": 0.43}}}, "structure": {"cell": {"a": 5.234, "c": 8.795}, "sites": [["Na", "2c", "1/3", "2/3", 0.25], ["Mn", "2b", 0, 0, 0], ["Al", "2d", "2/3", "1/3", 0.25], ["F", "12i", 0.0589, 0.3723, 0.6321]], "relaxed_in": "r²SCAN+U (U = 1.7 eV on Mn)", "starting_structure": "a calculated one from the Alexandria database"}, "ground_state": {"method": "r²SCAN+U", "program": "dft", "energy_above_hull_meV_per_atom": 18, "magnetic_order": "antiferromagnetic", "kind_of_order_is_decided_in_this_method": false}, "notes_on_the_results": {"notes": ["By Löwdin's projections, Al's p orbital along the axis of Vzz holds 0.37 electrons, and the two across it 0.38 each on average. These counts move charge from anions to cations, so they compare only between sites with like neighbours, and to about 0.03 electron. In our tests an imbalance of under 0.2 electron followed the gradient poorly.", "The remaining notes are on the crystal's structure and ground state.", "The magnetic order is undecided, since the lowest states are too close to rank with confidence.", "The gap depends on the order: in r²SCAN+U and on the same k-points, another state, with a net moment of 5.0 μB per formula unit, has a gap that is 0.42 eV narrower."]}, "run_times": {"this_property": ["r²SCAN+U single point with electric field gradients (18 atoms, 245 k-points, spin-polarised): 20 s on 16 vCPUs (Intel Xeon).", "r²SCAN+U single point (18 atoms, 245 k-points, spin-polarised): 19 s on 16 vCPUs (Intel Xeon).", "Together these used 10 vCPU-minutes."]}}